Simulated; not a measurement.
{"formula": "Ga3AlN4", "space_group": "P-43m", "property": "phonon spectrum", "method": {"name": "harmonic phonons by finite displacements in r²SCAN", "program": "The DFT code for the forces and phonopy 4.13 for the interpolation, with our own scripts for the force constants and sums", "known_error": "In our tests of r²SCAN on insulators without moments, the highest optical frequency at Γ, without any longitudinal shift, was typically 1.3% from the measured one (91 crystals) and the entropy at 298 K 1.2% (62), with nine in ten within about 6 and 4%, but one soft polar mode was 30% too low."}, "notes": ["The force constants are from frozen waves at 6 distinct wavevectors, on a superlattice that is at least 15 Å across.", "The LO–TO splitting is from Born charges and ε∞ found by perturbation theory with r²SCAN.", "The optical frequencies at Γ are without the shift of the longitudinal modes.", "The sums over the modes are given whether or not the crystal survives to each temperature, and leave out anharmonicity and thermal expansion.", "An instability between the calculated wavevectors could be missed, as could a weak one to a uniform strain.", "The Debye temperature is that of a Debye spectrum with the same mean frequency, and can lie far from the usual one, which rests on the sound waves.", "The dispersion's lines are in the reciprocal axes of the conventional cell, and run from Γ up to the wave that doubles the primitive cell. A point with * is interpolated, which is least sure for the lowest branches, and can make a real mode imaginary. At ζ = 0 the longitudinal modes have their shift for that direction.", "The remaining notes are on the crystal's structure and ground state.", "The gap in r²SCAN is typically 20 to 30% too narrow, by our tests."], "structure": {"cell": {"a": 4.466}, "sites": [["Ga", "3c", 0, 0.5, 0.5], ["Al", "1a", 0, 0, 0], ["N", "4e", 0.2447, 0.2447, 0.2447]], "relaxed_in": "r²SCAN", "starting_structure": "a calculated one from the Open Quantum Materials Database"}, "values": {"has_imaginary_modes": false, "highest_frequency_cm-1": 792, "optical_frequencies_at_gamma_cm-1": [197, 197, 197, 242, 242, 242, 420, 420, 420, 572, 572, 572, 607, 607, 607, 662, 662, 662, 692, 692, 712], "highest_longitudinal_frequency_at_gamma_cm-1": 792, "frequencies_at_zone_boundary_cm-1": {"R": [140, 140, 140, 145, 145, 181, 181, 181, 341, 428, 428, 428, 566, 566, 566, 568, 568, 643, 643, 643, 705, 705, 705, 722], "M": [152, 153, 174, 174, 217, 223, 223, 275, 285, 369, 383, 383, 567, 574, 600, 600, 637, 640, 663, 663, 708, 708, 709, 744], "X": [155, 155, 175, 175, 214, 227, 234, 268, 268, 355, 389, 389, 583, 583, 608, 608, 635, 653, 662, 662, 681, 691, 731, 782]}, "dispersion_cm-1": {"(ζ, 0, 0)": {"ζ = 0": [0, 0, 0, 197, 197, 197, 242, 242, 242, 420, 420, 425, 572, 572, 607, 607, 607, 637, 662, 662, 692, 692, 712, 792], "ζ = 1/8*": [49, 49, 67, 198, 198, 200, 243, 243, 245, 417, 417, 417, 574, 574, 608, 608, 610, 639, 662, 662, 690, 693, 713, 788], "ζ = 1/4*": [94, 94, 132, 197, 197, 206, 249, 251, 251, 395, 407, 407, 578, 578, 609, 609, 619, 644, 662, 662, 686, 694, 720, 783], "ζ = 3/8*": [133, 133, 187, 187, 189, 212, 249, 262, 262, 369, 395, 395, 582, 582, 609, 609, 630, 650, 662, 662, 683, 692, 728, 781], "ζ = 1/2": [155, 155, 175, 175, 214, 227, 234, 268, 268, 355, 389, 389, 583, 583, 608, 608, 635, 653, 662, 662, 681, 691, 731, 782]}, "(ζ, ζ, 0)": {"ζ = 0": [0, 0, 0, 197, 197, 197, 242, 242, 242, 420, 420, 425, 572, 572, 607, 607, 607, 637, 662, 662, 692, 692, 712, 792], "ζ = 1/8*": [47, 74, 106, 195, 200, 205, 236, 244, 255, 411, 412, 413, 571, 576, 607, 608, 614, 641, 662, 662, 690, 694, 714, 787], "ζ = 1/4": [90, 135, 190, 191, 205, 216, 222, 247, 279, 381, 395, 396, 570, 585, 601, 605, 626, 650, 661, 662, 688, 701, 718, 775], "ζ = 3/8*": [128, 170, 181, 190, 195, 221, 238, 262, 283, 371, 383, 385, 570, 583, 595, 602, 634, 642, 662, 666, 694, 707, 718, 757], "ζ = 1/2": [152, 153, 174, 174, 217, 223, 223, 275, 285, 369, 383, 383, 567, 574, 600, 600, 637, 640, 663, 663, 708, 708, 709, 744]}, "(ζ, ζ, ζ)": {"ζ = 0": [0, 0, 0, 197, 197, 197, 242, 242, 242, 420, 420, 425, 572, 572, 607, 607, 607, 637, 662, 662, 692, 692, 712, 792], "ζ = 1/8*": [66, 66, 138, 191, 205, 205, 238, 238, 263, 404, 409, 409, 573, 573, 603, 614, 614, 643, 662, 662, 693, 693, 714, 786], "ζ = 1/4*": [115, 115, 176, 202, 202, 223, 223, 235, 300, 369, 398, 398, 574, 574, 590, 616, 616, 652, 660, 660, 696, 696, 713, 766], "ζ = 3/8*": [140, 140, 154, 172, 172, 191, 191, 218, 324, 405, 413, 413, 571, 571, 574, 593, 593, 648, 648, 649, 702, 702, 708, 735], "ζ = 1/2": [140, 140, 140, 145, 145, 181, 181, 181, 341, 428, 428, 428, 566, 566, 566, 568, 568, 643, 643, 643, 705, 705, 705, 722]}}, "density_of_states": {"bin_width_cm-1": 40, "percent_of_modes": [0, 0, 2, 6, 10, 10, 6, 2, 0, 9, 3, 0, 0, 0, 13, 8, 12, 11, 3, 2]}, "mean_frequency_cm-1": 449, "mean_frequency_by_element_cm-1": {"Ga": 243, "Al": 435, "N": 607}, "debye_temperature_of_the_mean_frequency_K": 861, "widest_gap_cm-1": 138, "branch_groups": [{"branches": 9, "range_cm-1": [0, 341], "kinetic_energy_percent": {"Ga": 85}}, {"branches": 3, "range_cm-1": [355, 428], "kinetic_energy_percent": {"Al": 56, "Ga": 26, "N": 18}}, {"branches": 8, "range_cm-1": [566, 666], "kinetic_energy_percent": {"N": 88}}, {"branches": 4, "range_cm-1": [681, 792], "kinetic_energy_percent": {"N": 91}}], "zero_point_energy_meV_per_atom": 83.5, "vibrational_free_energy_meV_per_atom": {"50 K": 83, "100 K": 83, "200 K": 77, "298 K": 65, "600 K": -3, "1000 K": -147}, "vibrational_entropy_J_per_K_mol_atoms": {"50 K": 0.5, "100 K": 2.7, "200 K": 8.6, "298 K": 14.4, "600 K": 28.3, "1000 K": 40.2}, "isochoric_heat_capacity_J_per_K_mol_atoms": {"50 K": 1.4, "100 K": 5.5, "200 K": 12.2, "298 K": 16.8, "600 K": 22.3, "1000 K": 23.9}, "isochoric_specific_heat_at_298_K_J_per_g_K": 0.46, "mean_on_site_force_constant_N_per_m": {"Ga": 305, "Al": 344, "N": 319}, "rms_displacement_along_one_axis_at_298_K_Å": {"Ga": 0.057, "Al": 0.057, "N": 0.061}, "rms_displacement_along_one_axis_at_0_K_Å": {"Ga": 0.035, "Al": 0.042, "N": 0.048}}, "ground_state": {"method": "r²SCAN", "program": "dft", "energy_above_hull_meV_per_atom": 12, "magnetic_order": "none"}, "notes_on_the_results": {"notes": ["The zone's boundary is listed only where a wave doubles the cell. The softest mode there has 88% of its kinetic energy on Ga and 12% on N. Ga moves furthest.", "The remaining notes are on the crystal's structure and ground state.", "Another structure of this formula, one from the Materials Project in space group Pm, lies 8 meV per atom below the crystal."]}, "run_times": {"this_property": ["r²SCAN single point, 5 runs (8 atoms, 256 k-points): 7 to 16 s each on 4 vCPUs (AMD EPYC), summing to 66 s.", "r²SCAN single point, 24 runs: from 7 s (16 atoms, 128 k-points) to 22 s (32 atoms, 64 k-points) on 16 vCPUs (AMD EPYC), summing to 5.8 min.", "r²SCAN DFPT permittivity and Born charges with their ground state (8 atoms, 256 k-points, further k-points of its own for the field's response): 15 s on 4 vCPUs (AMD EPYC).", "phonopy, phonon spectrum and thermal properties from given force constants (8 atoms): 1 s on 4 vCPUs (AMD EPYC).", "phonopy, phonon density of states from given force constants (8 atoms): 1 s on 4 vCPUs (AMD EPYC).", "phonopy, phonon dispersion from given force constants (8 atoms): 1 s on 4 vCPUs (AMD EPYC).", "Together these used 98 vCPU-minutes."]}}